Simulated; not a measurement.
{"formula": "Ca2YAu", "space_group": "P4mm", "property": "optical response and colour of a metal", "method": {"name": "r²SCAN", "program": "dft", "known_error": "In our tests on 21 metals, its reflectance near 633 nm missed the measured one by 4 percentage points in the median, but by 19 to 28 in copper, TiN and AuAl₂, and in an earlier test by 38 in VN."}, "notes": ["The spectrum is that of independent particles, without local fields or spin–orbit coupling. The free electrons' damping isn't calculated, but taken as 0.1 eV. The transitions between bands are smeared by 0.1 eV, and their lifetimes, which would smooth peaks and dips, are left out.", "A reflectance is a flat surface's at normal incidence, and the colour is that of its mirror reflection in daylight. They and ε are means over polarisations. The film is free-standing and has that mean ε, and the sunlight is AM1.5G. The sphere is far smaller than the wavelength, and a value for a range is a mean over photon energy.", "r²SCAN puts the filled d bands of Au too high, so any transitions from them begin too low, in a true metal by some tenths of an eV. These are the figures of the magnetic order that is given, and can change much with that order. The plasma energy and colour can be far off if the moments are false.", "The lowest plasmon is taken as the first energy at which ε₁ rises through zero with an ε₂ under 2, or under 5 if that zero is sharp. The strongest peak of energy loss can lie far higher. Over 8 eV ε₁ often grazes zero, so the plasmon can be many eV wide, and another zero could have counted. Its energy hasn't been tested against measurement."], "caution": "The crystal's structure or ground state is in some doubt; see the notes after the results.", "values": {"unscreened_plasma_energy_of_free_electrons_eV": 3.26, "least_unscreened_plasma_energy_over_polarisations_eV": 3.05, "polarisation_of_plasmon_and_onset": "along c", "lowest_plasmon_eV": 10.46, "interband_onset_eV": null, "reflectance_percent": {"450 nm": 55, "550 nm": 61, "633 nm": 70, "650 nm": 71}, "permittivity_at_633_nm": {"ε1": -10, "ε2": 8.2}, "interband_ε2": {"0.5 eV": 74, "0.75 eV": 48, "1 eV": 27, "1.25 eV": 20, "1.5 eV": 18, "2 eV": 7.4, "3 eV": 2.8, "5 eV": 4.1}, "plasmonic_quality_−ε1/ε2_at_633_nm": 1.2, "colour_CIELAB": {"L*": 83, "a*": 4, "b*": 8, "C*": 9}, "sunlight_absorbed_by_an_opaque_piece_percent": 36, "daylight_through_a_10_nm_film_percent": 51, "width_of_hyperbolic_range_eV": 0.0, "absorption_of_a_small_sphere_in_water_um2_per_um3": {"400 to 700 nm": 50, "700 to 1350 nm": 6.5}, "mean_interband_ε2_from_800_to_2500_nm": 36}, "structure": {"cell": {"a": 3.668, "c": 9.498}, "sites": [["Ca", "1a", 0, 0, 0], ["Ca", "1b", 0.5, 0.5, 0.3337], ["Y", "1a", 0, 0, 0.6402], ["Au", "1b", 0.5, 0.5, 0.7969]], "relaxed_in": "r²SCAN", "starting_structure": "a calculated one from the Alexandria database"}, "ground_state": {"method": "r²SCAN", "program": "dft", "energy_above_hull_meV_per_atom": 86, "magnetic_order": "ferromagnetic", "kind_of_order_is_decided_in_this_method": false}, "notes_on_the_results": {"notes": ["The free electrons' plasma energy is 3.26 eV (3.1 across c and 3.6 along c). The plasmon is given for light polarised along c, where the crystal conducts best. That polarisation's ε₁ first rises through zero at 3.34 eV, but with an ε₂ of 2.8 that is too damped to count as a plasmon. With such a loss a zero counts only if its width is under a fifth of its energy, and this one's width is 2.29 eV. The lowest zero that is sharp, or has little loss, is the plasmon at 10.46 eV.", "Up to 8 eV, the mean ε₂ of the transitions between bands has local peaks of 82 at 0.6 eV and 5.6 at 6.2 eV. For light polarised along c, the ε₂ of the transitions between bands is already over 1 at 0.3 eV, the lowest energy that is looked at, so no onset is given. A clear window, in which it stays under 1 just above the plasmon, is looked for only where the plasmon lies under 5 eV.", "At 633 nm, depending on the polarisation, it reflects 73% across c and 65% along c, a contrast of 8 points.", "Between 0.5 and 5 eV, a small sphere of it in water absorbs with its most prominent peak at 2.96 eV, where its cross-section for each volume is 98 μm² per μm³ and ε is −2.8 + 2.6i for the polarisation that absorbs most. The sphere's plasmon needs ε₁ near −3.5 and a small ε₂.", "From 3.35 eV to 3.59 eV, ε₁ is negative for one polarisation and positive for another, and that is the widest of several such stretches. But to count as hyperbolic it has to be larger in size than ε₂ in both, and no such range is 0.05 eV wide. Within that stretch it comes nearest at 3.48 eV, where ε is −0.26 + 2.9i across c and 0.24 + 2.8i along c.", "The remaining notes are on the crystal's structure and ground state.", "The magnetic order is undecided, since no order with opposed spins was tried. DFT often gives a metal weak moments that the real one lacks, so this one's may not be real."]}, "run_times": {"this_property": ["r²SCAN single point with independent-particle optics (4 atoms, 1,620 k-points, 405-point k-mesh for the optics, 77 bands, k·p interpolation between the k-points, spin-polarised): 4.6 min on 4 vCPUs (Intel Xeon)."]}}